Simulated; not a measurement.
{"formula": "K2PbO3", "space_group": "Cmc2_1", "property": "large polarons", "method": {"name": "r²SCAN, by Fröhlich's model and Feynman's solution of it, from the band masses, the Born charges and the vibrations at Γ", "program": "dft", "known_error": "In our tests on six simple semiconductors and halides, the electrons' coupling lay within 20% of the value that follows from measurements in five (listed by Devreese, arXiv:cond-mat/0004497) and was half of it in CuCl (whose measured phonon we took from memory), and holes, edges of d or f bands and compounds of Pb, Bi or Po weren't tested."}, "notes": ["Spin–orbit coupling is left out. Where an edge is made of the levels of Pb, other than s levels, it can change that carrier's mass severalfold, and the other values change with the mass.", "Masses are in electron masses, at the polar phonons' energy from each band edge, and α is the Fröhlich coupling. The model leaves out short-range forces, which can trap a carrier whatever its α.", "The remaining notes are on the crystal's structure and ground state.", "A real form can lie above another if it is made at high pressure or temperature. DFT can also misrank two forms, as r²SCAN puts rutile above anatase, and hcp Co above bcc.", "The gap in r²SCAN is typically 20 to 30% too narrow, by our tests."], "values": {"electron_frohlich_coupling": 2.25, "electron_polaron_binding_meV": 103, "electron_polaron_mass_m_e": 0.81, "hole_frohlich_coupling": 9.3, "hole_polaron_binding_meV": null, "hole_polaron_mass_m_e": null, "mean_longitudinal_polar_phonon_meV": 45}, "structure": {"cell": {"a": 10.632, "b": 6.966, "c": 6.007}, "sites": [["K", "8b", 0.1627, 0.1381, 0], ["Pb", "4a", 0, 0.4007, 0.4679], ["O", "4a", 0, 0.1251, 0.3581], ["O", "8b", 0.1332, 0.4656, 0.733]], "relaxed_in": "r²SCAN", "starting_structure": "a calculated one from the Materials Project"}, "ground_state": {"method": "r²SCAN", "program": "dft", "energy_above_hull_meV_per_atom": 29, "magnetic_order": "none"}, "notes_on_the_results": {"notes": ["ε∞ is 3.43 and ε₀ is 8.52, and 1/ε∞ − 1/ε₀, as a mean over directions, is 0.174. The longitudinal polar modes that screen most lie between 21 and 74 meV. One mean stands for them only roughly.", "Electrons, at Γ: the conductivity mass is 0.52, and α uses ⟨√m⟩² = 0.52. Summed over the polar modes, α is 2.25, and with a mean phonon of 45 meV the length √(ħ/2mω) is 12.9 Å. The polaron is bound by 103 meV, and its mass is 0.81.", "Holes, at Γ: the conductivity mass is 8.0, and α uses ⟨√m⟩² = 8.4. Summed over the polar modes, α is 9.30, and with a mean phonon of 44 meV the length √(ħ/2mω) is 3.2 Å. The polaron is bound by 528 meV, and its mass is 1000. With the band's anisotropy, the coupling adds to the polaron's mass, to first order, as α = 13.14 would in a round band. By direction and band, the masses run from about 1.5 to 21 or more, so one mass stands for them only roughly. The polaron's binding and mass count as no value, since so strongly coupled a carrier may well trap itself and hop, which a large polaron's model doesn't describe. Many carriers would lie further from the edge than the band was followed, so the conductivity mass and the polaron's mass are rough.", "Each band within 0.12 eV of an edge is calculated out to 0.4 Å⁻¹ from it, and interpolated smoothly between the calculated directions. The conductivity mass is from the carriers' mean squared speed in those bands, by Boltzmann's weights. Their kT is set to two fifths of the phonons' energy, so that a parabolic band's current would be carried at that energy.", "For the coupling and the range of masses, a band is taken as a parabola in each direction, which understates α and the polaron's mass where it flattens further out. Where it doesn't reach the phonons' energy, the parabola is fitted where it comes nearest to that, and is rough. In the coupling, a split-off band counts by its Boltzmann factor at 300 K, or is left out if it's over 0.04 eV away and flat in some direction. A polaron's mass is the conductivity mass times the factor that Feynman's whole solution gives for the ellipsoid that best fits its band.", "The remaining notes are on the crystal's structure and ground state.", "The crystal lies 29 meV per atom above another structure of this formula, a measured one (COD 1527292) in space group P6_3/mcm."]}, "run_times": {"this_property": ["r²SCAN DFPT Γ-point phonons, permittivity and Born charges with their ground state (12 atoms, 72 k-points, further k-points of its own for the field's response): 92 s on 4 vCPUs (AMD EPYC 9R45).", "r²SCAN single point with band energies (12 atoms, 48 k-points, bands at 56 k-points): 27 s on 4 vCPUs (Intel Xeon).", "Together these used 7.9 vCPU-minutes."]}}